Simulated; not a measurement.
{"series": "Ti(N(CH3)2)4* → Ti(CH3NCH2)(N(CH3)2)3* + H*, on the clean faces of conductors", "what_changes": "the face", "about": "These values are gathered from the members' own records, and the series may have further members that aren't given here. A pair of members is compared in the methods that have both. The methods disagree on it if two put it in opposite orders, each by more than any stated margin, and it's otherwise too close to tell if one is within that margin. Signs are counted likewise. A percentage is null where the mean size is within the margin. Agreement between methods doesn't show that they're right.", "quantities": [{"quantity": "the reaction's energy, in eV", "methods_and_checks": ["Plane-wave PAW DFT. rev-vdW-DF2 made the structures and vibrations, from starts that learned potentials proposed, and r²SCAN+rVV10, optB88-vdW and RPBE are single points on those structures. optB88-vdW is close kin to rev-vdW-DF2, so their agreement shows little, and RPBE has no dispersion, so it binds large fragments too weakly. A star marks what is adsorbed. Each fragment is alone in its cell on a clean face, where a film that grows is crowded and rough. Energies are electronic, with no zero-point energy unless they say so. Against 9 binding energies of H, O and small molecules on Ru, Rh and Ir, derived from measurements, the mean absolute error was 0.33 eV (29% of the mean size) in rev-vdW-DF2, 0.49 (43%) in r²SCAN+rVV10, 0.33 (29%) in optB88-vdW and 0.29 (25%) in RPBE. In rev-vdW-DF2, all of them were too strong. RPBE's error is mostly that of NH₃ and two alkanes, which it binds too weakly or not at all. In rev-vdW-DF2, 7 differences between them of over 0.2 eV (0.61 on average) were 25% off, and 100% had the right sign. So rev-vdW-DF2 missed our pass mark (0.2 eV and 25%, with differences under 50% off and 85% right in sign). Trends between faces are barely tested. No measured case had a halogen, a precursor or a large ligand, or was on Mo or a compound. In all 26 whole reactions that were checked against tabulated enthalpies (of metal halides, carbonyls and RuO₄), all four methods put the way from the gaseous precursor to the film too far uphill, by a mean 1.6 to 1.9 eV a molecule (47% to 57% of the mean size). Their spread doesn't show this error, and how it's shared among the steps is unknown."], "members": [{"member": "Al₃Ti(110)", "note": "Ti(N(CH3)2)4* is taken as it lands from the gas, with no full bond from its Ti to the slab. A form with one may be much lower, and may be the one in which it lands on another face.", "rev-vdW-DF2": 0.13, "r²SCAN+rVV10": 0.14, "optB88-vdW": 0.14, "RPBE": 0.16}, {"member": "C49-TiSi₂(021)", "note": "Ti(N(CH3)2)4* is taken as it lands from the gas, with no full bond from its Ti to the slab. A form with one may be much lower, and may be the one in which it lands on another face.", "rev-vdW-DF2": -0.66, "r²SCAN+rVV10": -0.81, "optB88-vdW": -0.6, "RPBE": -0.4}, {"member": "C54-TiSi₂(111)", "note": "Ti(N(CH3)2)4* is taken as it lands from the gas, with no full bond from its Ti to the slab. A form with one may be much lower, and may be the one in which it lands on another face.", "rev-vdW-DF2": 0.3, "r²SCAN+rVV10": 0.34, "optB88-vdW": 0.3, "RPBE": 0.47}, {"member": "C54-TiSi₂(131)", "rev-vdW-DF2": -0.34, "r²SCAN+rVV10": -0.29, "optB88-vdW": -0.29, "RPBE": -0.21}, {"member": "TiSi(210)", "rev-vdW-DF2": -0.03, "r²SCAN+rVV10": 0.04, "optB88-vdW": 0.19, "RPBE": 0.69}, {"member": "Ti₅Si₃(0001)", "note": "Ti(N(CH3)2)4* has no spin in r²SCAN+rVV10, which would make the slab a stronger magnet. Its energy includes rev-vdW-DF2's change with spin less the clean slab's, of 0.00 eV. Ti(CH3NCH2)(N(CH3)2)3* has no spin in r²SCAN+rVV10, which would make the slab a stronger magnet. Its energy includes rev-vdW-DF2's change with spin less the clean slab's, of -0.02 eV. Ti(CH3NCH2)(N(CH3)2)3* had the program's warning on its electronic state: unconfirmed state. H* has no spin in r²SCAN+rVV10, which would make the slab a stronger magnet. Its energy includes rev-vdW-DF2's change with spin less the clean slab's, of -0.03 eV. H* had the program's warning on its electronic state: changed order, unconfirmed state.", "rev-vdW-DF2": -1.1, "r²SCAN+rVV10": -1.13, "optB88-vdW": -1.01, "RPBE": -0.88}, {"member": "γ-TiAl(110)", "note": "Ti(N(CH3)2)4* is taken as it lands from the gas, with no full bond from its Ti to the slab. A form with one may be much lower, and may be the one in which it lands on another face.", "rev-vdW-DF2": -0.38, "r²SCAN+rVV10": -0.46, "optB88-vdW": -0.25, "RPBE": 0.42}], "agreement": {"margin": 0.05, "all methods but RPBE": {"on_each_member's_sign": {"agree": 6, "disagree": 0, "too_close_to_tell": 1}, "on_each_pair's_order": {"agree": 19, "disagree": 0, "too_close_to_tell": 2}}, "all methods": {"on_each_member's_sign": {"agree": 5, "disagree": 1, "too_close_to_tell": 1}, "on_each_pair's_order": {"agree": 16, "disagree": 4, "too_close_to_tell": 1}}, "r²SCAN+rVV10 against rev-vdW-DF2": {"on_each_member's_sign": {"agree": 6, "disagree": 0, "too_close_to_tell": 1}, "on_each_pair's_order": {"agree": 20, "disagree": 0, "too_close_to_tell": 1}, "mean_difference": -0.0129, "mean_absolute_difference_as_percent_of_the_mean_size": 14.6, "mean_absolute_difference_in_changes_between_members_as_percent_of_their_mean_size": 16.2}, "optB88-vdW against rev-vdW-DF2": {"on_each_member's_sign": {"agree": 6, "disagree": 0, "too_close_to_tell": 1}, "on_each_pair's_order": {"agree": 19, "disagree": 0, "too_close_to_tell": 2}, "mean_difference": 0.08, "mean_absolute_difference_as_percent_of_the_mean_size": 19.0, "mean_absolute_difference_in_changes_between_members_as_percent_of_their_mean_size": 15.3}, "RPBE against rev-vdW-DF2": {"on_each_member's_sign": {"agree": 5, "disagree": 1, "too_close_to_tell": 1}, "on_each_pair's_order": {"agree": 16, "disagree": 3, "too_close_to_tell": 2}, "mean_difference": 0.333, "mean_absolute_difference_as_percent_of_the_mean_size": 79.3, "mean_absolute_difference_in_changes_between_members_as_percent_of_their_mean_size": 58.4}}}, {"quantity": "the barrier, as the rise from the reactants to the highest of them, the top and the products, in eV", "methods_and_checks": ["Plane-wave PAW DFT. rev-vdW-DF2 made the structures and vibrations, from starts that learned potentials proposed, and r²SCAN+rVV10, optB88-vdW and RPBE are single points on those structures. optB88-vdW is close kin to rev-vdW-DF2, so their agreement shows little, and RPBE has no dispersion, so it binds large fragments too weakly. A star marks what is adsorbed. Each fragment is alone in its cell on a clean face, where a film that grows is crowded and rough. Energies are electronic, with no zero-point energy unless they say so. Against 15 barriers of small molecules on Ru, Rh, Ir and NiAl, derived from measurements (three are those of functionals that match molecular beams, one of them RPBE), the mean absolute error was 0.41 eV (46% of the mean size) in rev-vdW-DF2, 0.50 (55%) in r²SCAN+rVV10, 0.35 (39%) in optB88-vdW and 0.16 (18%) in RPBE. On average rev-vdW-DF2 put the 7 from the gas 0.56 eV (77%) too low, the 5 splittings on the surface 0.29 eV (31%) too low and the 3 recombinations 0.28 eV (22%) too high. In rev-vdW-DF2, 29 differences between them of over 0.2 eV (0.87 on average) were 58% off, and 86% had the right sign. So rev-vdW-DF2 missed our pass mark (0.2 eV and 25%, with differences under 50% off and 85% right in sign). RPBE met it. Trends between faces are barely tested. No measured case had a halogen, a precursor or a large ligand, or was on Mo or a silicide. In all 26 whole reactions that were checked against tabulated enthalpies (of metal halides, carbonyls and RuO₄), all four methods put the way from the gaseous precursor to the film too far uphill, by a mean 1.6 to 1.9 eV a molecule (47% to 57% of the mean size). Their spread doesn't show this error, and how it's shared among the steps is unknown."], "members": [{"member": "Al₃Ti(110)", "note": "Ti(N(CH3)2)4* is taken as it lands from the gas, with no full bond from its Ti to the slab. A form with one may be much lower, and may be the one in which it lands on another face. ", "rev-vdW-DF2": 1.27, "r²SCAN+rVV10": 1.39, "optB88-vdW": 1.32, "RPBE": 1.23}, {"member": "C49-TiSi₂(021)", "note": "Ti(N(CH3)2)4* is taken as it lands from the gas, with no full bond from its Ti to the slab. A form with one may be much lower, and may be the one in which it lands on another face.", "rev-vdW-DF2": 1.01, "r²SCAN+rVV10": 1.1, "optB88-vdW": 1.06, "RPBE": 1.12}, {"member": "C54-TiSi₂(111)", "note": "Ti(N(CH3)2)4* is taken as it lands from the gas, with no full bond from its Ti to the slab. A form with one may be much lower, and may be the one in which it lands on another face. ", "rev-vdW-DF2": 1.24, "r²SCAN+rVV10": 1.32, "optB88-vdW": 1.25, "RPBE": 1.37}, {"member": "C54-TiSi₂(131)", "rev-vdW-DF2": 0.91, "r²SCAN+rVV10": 1.0, "optB88-vdW": 0.99, "RPBE": 1.08}, {"member": "TiSi(210)", "rev-vdW-DF2": 0.67, "r²SCAN+rVV10": 0.75, "optB88-vdW": 0.75, "RPBE": 0.77}, {"member": "Ti₅Si₃(0001)", "note": "Ti(N(CH3)2)4* has no spin in r²SCAN+rVV10, which would make the slab a stronger magnet. Its energy includes rev-vdW-DF2's change with spin less the clean slab's, of 0.00 eV. Ti(CH3NCH2)(N(CH3)2)3* has no spin in r²SCAN+rVV10, which would make the slab a stronger magnet. Its energy includes rev-vdW-DF2's change with spin less the clean slab's, of -0.02 eV. Ti(CH3NCH2)(N(CH3)2)3* had the program's warning on its electronic state: unconfirmed state. H* has no spin in r²SCAN+rVV10, which would make the slab a stronger magnet. Its energy includes rev-vdW-DF2's change with spin less the clean slab's, of -0.03 eV. H* had the program's warning on its electronic state: changed order, unconfirmed state. The top has no spin in r²SCAN+rVV10, which would make the slab a stronger magnet. Its energy includes rev-vdW-DF2's change with spin less the clean slab's, of -0.02 eV. The top had the program's warning on its electronic state: unconfirmed state.", "rev-vdW-DF2": 0.59, "r²SCAN+rVV10": 0.72, "optB88-vdW": 0.73, "RPBE": 0.99}, {"member": "γ-TiAl(110)", "note": "Ti(N(CH3)2)4* is taken as it lands from the gas, with no full bond from its Ti to the slab. A form with one may be much lower, and may be the one in which it lands on another face.", "rev-vdW-DF2": 1.19, "r²SCAN+rVV10": 1.25, "optB88-vdW": 1.28, "RPBE": 1.49}], "agreement": {"margin": 0.05, "all methods but RPBE": {"on_each_member's_sign": {"agree": 7, "disagree": 0}, "on_each_pair's_order": {"agree": 17, "disagree": 0, "too_close_to_tell": 4}}, "all methods": {"on_each_member's_sign": {"agree": 7, "disagree": 0}, "on_each_pair's_order": {"agree": 16, "disagree": 4, "too_close_to_tell": 1}}, "r²SCAN+rVV10 against rev-vdW-DF2": {"on_each_member's_sign": {"agree": 7, "disagree": 0}, "on_each_pair's_order": {"agree": 18, "disagree": 0, "too_close_to_tell": 3}, "mean_difference": 0.0929, "mean_absolute_difference_as_percent_of_the_mean_size": 9.4, "mean_absolute_difference_in_changes_between_members_as_percent_of_their_mean_size": 8.7}, "optB88-vdW against rev-vdW-DF2": {"on_each_member's_sign": {"agree": 7, "disagree": 0}, "on_each_pair's_order": {"agree": 17, "disagree": 0, "too_close_to_tell": 4}, "mean_difference": 0.0714, "mean_absolute_difference_as_percent_of_the_mean_size": 7.3, "mean_absolute_difference_in_changes_between_members_as_percent_of_their_mean_size": 14.5}, "RPBE against rev-vdW-DF2": {"on_each_member's_sign": {"agree": 7, "disagree": 0}, "on_each_pair's_order": {"agree": 16, "disagree": 2, "too_close_to_tell": 3}, "mean_difference": 0.167, "mean_absolute_difference_as_percent_of_the_mean_size": 18.2, "mean_absolute_difference_in_changes_between_members_as_percent_of_their_mean_size": 51.4}}}]}